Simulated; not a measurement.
{"formula": "Ca2Al2O5", "space_group": "Fmmm", "property": "effective masses", "method": {"name": "r²SCAN without spin–orbit coupling or phonons, as the bare bands' conductivity masses, averaged over each edge's carriers at 300 K", "program": "The DFT code and BoltzTraP2 26.3.1", "known_error": "In our tests against HSE06 with spin–orbit coupling, r²SCAN's mean masses were 8% off for the electrons of 12 semiconductors and 13% off for the holes of nine, which were mostly too light."}, "notes": ["A carrier's mass is the harmonic mean over directions.", "The distance to the next band is the least at one k-point, among the states within 0.1 eV of the edge.", "Values are capped at 50 mₑ. A heavier mass is only rough, and the interpolation's noise can make it far too light.", "The remaining notes are on the crystal's structure and ground state.", "The crystal lies 28 meV per atom above another structure of this formula, a measured one (COD 9002389) in space group Ima2.", "The gap in r²SCAN is typically 20 to 30% too narrow, by our tests."], "values": {"electron_mass_mₑ": 0.49, "electron_masses_by_direction_mₑ": {"along b": 0.47, "along a": 0.5, "along c": 0.51}, "electron_density_of_states_mass_mₑ": 0.48, "effective_density_of_conduction_states_at_300_K_per_cm3": 8.4e+18, "conduction_bottom_at": "Γ", "distance_to_the_next_conduction_band_eV": 1.92, "hole_mass_mₑ": 1.3, "hole_masses_by_direction_mₑ": {"along b": 0.9, "along a": 0.9, "along c": "over 50"}, "hole_density_of_states_mass_mₑ": 2.9, "effective_density_of_valence_states_at_300_K_per_cm3": 1.3e+20, "valence_top_at": "Γ", "distance_to_the_next_valence_band_eV": 0.58}, "structure": {"cell": {"a": 7.439, "b": 7.616, "c": 14.447}, "sites": [["Ca", "16m", 0, 0.227, 0.1437], ["Al", "8d", 0.25, 0, 0.25], ["Al", "8g", 0.3232, 0, 0], ["O", "8f", 0.25, 0.25, 0.25], ["O", "8h", 0, 0.3356, 0], ["O", "8i", 0, 0, 0.2619], ["O", "16n", 0.2185, 0, 0.1082]], "relaxed_in": "r²SCAN", "starting_structure": "a calculated one from the Alexandria database"}, "ground_state": {"method": "r²SCAN", "program": "dft", "energy_above_hull_meV_per_atom": 28, "magnetic_order": "none"}, "notes_on_the_results": {"notes": ["Holes, whose edge lies at Γ: 0.90 mₑ along b, 0.90 along a and 5900 along c, with a harmonic mean of 1.35. Their density-of-states mass, with all bands and valleys, is 2.93 mₑ. At the edge's own wavevector, the next band lies 0.67 eV lower. Among the states within 0.1 eV of the edge, that vertical distance falls to about 0.58 eV."]}, "run_times": {"this_property": ["r²SCAN single point with band energies, 3 runs (18 atoms, 45 k-points): from 7 s (bands at 1 k-point) to 15 s (bands at 54 k-points) on 4 vCPUs (AMD EPYC), summing to 31 s.", "r²SCAN single point with band energies, 4 runs (18 atoms, 45 k-points): from 9 s (bands at 320 k-points) to 11 s (bands at 130 k-points) on 16 vCPUs (AMD EPYC), summing to 40 s.", "BoltzTraP2, band interpolation and Boltzmann transport (18 atoms, 2 bands, 388 irreducible k-points): 12 s on 4 vCPUs (Intel Xeon).", "Together these used 14 vCPU-minutes."]}}